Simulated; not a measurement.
{"formula": "Zr2FeCu", "space_group": "P4/mmm", "property": "relaxed structure and formation energy", "method": {"name": "r²SCAN", "program": "dft", "known_error": "On magnetic metals in our tests, it missed measured formation enthalpies by 0.08 eV per atom and volumes by 2% on average. Its competing phases and elements may have used any of our builds. Put on one zero, their energies agreed within 0.13 meV per atom in nine of ten, but about one magnetic run in fifty ended in another state."}, "notes": ["A learned potential took the relaxation's first steps, and DFT finished it. No distortion of lower symmetry was looked for, except any that an order of spins or orbitals brings, so the crystal may be unstable against one.", "The hull is built from a list of measured and predicted phases of these elements, in the same method. Most of those were relaxed by a learned potential and then loosely by DFT, which in a few left the potential's cell as it was.", "In our tests the cohesive energies of 22 transition metals missed by 0.4 eV per atom on average, and a compound carries its elements' errors in proportion.", "The states at the Fermi level are averaged over about 0.1 eV.", "The formation energy is relative to ω-Zr (lower in r²SCAN than its usual form), ferromagnetic bcc Fe and fcc Cu.", "r²SCAN puts the magnetic metals Cr, Fe and Co too low in energy beside many of their compounds, so one that has been made can seem unstable, most of all where that element is among its competing phases. In our tests, the formation energies of CoSb, Co₂P, Zr₂Co, HfCo₂, FeGe, FeSi and Cr₃Si lay about 0.1 to 0.2 eV per atom above measured ones, but those of Pt's alloys with Cr or Fe (CrPt₃, FePt, FePt₃ and Fe₃Pt) lay about as far below.", "r²SCAN can give a metal moments that are too large, or that the real one lacks, and can choose the wrong order."], "caution": "Some of these results are doubtful; see the notes after them.", "structure": {"cell": {"a": 4.559, "c": 3.265}, "sites": [["Zr", "2e", 0, 0.5, 0.5], ["Fe", "1a", 0, 0, 0], ["Cu", "1c", 0.5, 0.5, 0]], "relaxed_in": "r²SCAN", "before_relaxation": {"source": "a calculated one from the Alexandria database", "space_group": "P4/mmm", "cell": {"a": 4.571, "c": 3.215}, "sites": [["Zr", "2e", 0, 0.5, 0.5], ["Fe", "1a", 0, 0, 0], ["Cu", "1c", 0.5, 0.5, 0]]}}, "values": {"formation_energy_eV_per_atom": -0.076, "energy_above_hull_meV_per_atom": 88, "cohesive_energy_eV_per_atom": 5.06, "band_gap_eV": 0.0, "states_at_fermi_level_per_eV_per_atom": 0.82, "unenhanced_sommerfeld_coefficient_mJ_per_K2_per_mol_of_atoms": 1.94, "density_g_per_cm3": 7.39, "volume_Å3_per_atom": 16.97, "magnetic_order": "ferrimagnetic", "kind_of_order_is_decided_in_this_method": true, "net_moment_μB_per_formula_unit": 0.28, "dimensions_of_bonding": 3, "is_polar": false, "nearest_neighbours_Å": {"Zr–Cu": 2.8, "Zr–Fe": 2.8}, "neighbours": {"Zr": "4 Fe at 2.80 Å, 4 Cu at 2.80 Å and 6 Zr (4 at 3.22 and 2 at 3.26 Å)", "Fe": "8 Zr at 2.80 Å, 4 Cu at 3.22 Å and 2 Fe at 3.26 Å", "Cu": "8 Zr at 2.80 Å, 4 Fe at 3.22 Å and 2 Cu at 3.26 Å"}, "lowest_mixture_of_other_formulas": [{"formula": "Zr2Cu", "space_group": "I4/mmm", "share_of_atoms": 0.462, "formation_energy_eV_per_atom": -0.128, "structure_is_from": "the Materials Project"}, {"formula": "ZrFe2", "space_group": "Fd-3m", "share_of_atoms": 0.375, "formation_energy_eV_per_atom": -0.199, "structure_is_from": "the Materials Project"}, {"formula": "Zr7Cu10", "space_group": "Cmce", "share_of_atoms": 0.164, "formation_energy_eV_per_atom": -0.183, "structure_is_from": "the Materials Project"}], "energy_above_that_mixture_meV_per_atom": 88}, "notes_on_the_results": {"notes": ["Another structure of this formula, one built by analogy with a form of Zr₂OsCu, in space group Fm-3m, lies 1 meV per atom above the crystal, which counts as a tie, and has nearly the same volume."]}, "run_times": {"relaxation_and_ground_state": ["The learned potential PET-OMat, first guess at the structure, which DFT may not use (4 atoms): 9 s on 4 vCPUs (Intel Xeon).", "r²SCAN single point, 3 runs (4 atoms, spin-polarised): from 12 s (175 k-points) to 20 s (448 k-points, light settings) on 4 vCPUs (Intel Xeon), summing to 51 s.", "r²SCAN relaxation (4 atoms, 512 k-points, spin-polarised, 5 steps): 22 s on 4 vCPUs (Intel Xeon).", "r²SCAN relaxation, 5 runs (spin-polarised): from 7 s (8 atoms, 288 k-points, 5 steps) to 47 s (16 atoms, 140 k-points, 4 steps) on 16 vCPUs, summing to 79 s.", "r²SCAN single point, 13 runs (light settings): from 5 s (4 atoms, 448 k-points) to 50 s (16 atoms, 128 k-points, spin-polarised) on 4 vCPUs (Intel Xeon), summing to 4.6 min.", "r²SCAN single point, 4 runs (spin-polarised): from 7 s (16 atoms, 128 k-points, light settings) to 47 s (16 atoms, 792 k-points) on 16 vCPUs, summing to 95 s.", "r²SCAN single point with band energies (4 atoms, 3,168 k-points, bands at 273 k-points, spin-polarised): 24 s on 16 vCPUs (Intel Xeon).", "Together these used 77 vCPU-minutes."]}}